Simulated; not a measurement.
{"material": "amorphous Sb₅₉Si₈Te₂₈Se₅", "family": "infrared chalcogenide glasses", "design": {"base": "Sb", "second": "Te", "second_percent": 28, "third": "Se", "third_percent": 5, "fourth": "Si", "fourth_percent": 8}, "nominal_atomic_percent": {"Sb": 59.0, "Se": 5.0, "Si": 8.0, "Te": 28.0}, "method": "One cell of this glass, which learned potentials quenched from the melt and DFT then relaxed. One cell's values scatter about the glass's. The melts were cooled under a load, which was chosen to bring six trial glasses near their measured densities. So fast a quench leaves more disorder than a real glass has, and the composition may really crystallise or unmix. The cells were relaxed in r²SCAN+rVV10 at one k-point, without spin, first by VASP and then more tightly by our DFT code, which moved this cell's atoms by up to 0.06 Å. The density, the neighbours, the spectrum and HSE06's levels are our DFT code's, of the cells as it left them. The moduli, the formation energy and any dielectric constant are VASP's, of the cells as VASP had left them. A cell counts as relaxed if no force is over 0.15 eV/Å. A learned potential proposes how the ions follow a strain or a field, and directions in which it slides are pinned. That can leave one cell's modulus a fifth too high. The moduli are Voigt's averages, an upper bound. Neighbours are counted within 0.4 Å of the sum of their covalent radii but not across four-membered rings, and their means are over the atoms. The mean bond length averages each kind of bond's median. The formation energy is from the elements' crystals and molecules, whose runs had their own cutoff and k-meshes, with no correction. The electrons' responses are plain r²SCAN's. The spectrum is our DFT code's, of independent electrons on a 2×2×2 mesh, with the empty bands raised by HSE06's shift. Tauc's line is fitted where α is 100,000 to 400,000 per cm. The index is at 1550 nm, from that spectrum alone. The index leaves out the defects' absorption, below the Tauc gap or under 0.25 eV in r²SCAN. A nearly gapless cell's index can be a fifth from the others'. In plain r²SCAN this cell's gap is 0.33 eV at Γ, but 0.09 eV on the spectrum's mesh, so a gap at Γ overstates its band gap.", "check_against_measurements": {"summary": "Against measurements on chalcogenide films and glasses, this method's mean error, and its root-mean-square error in a change, were: density 3% low and 4% (32 cases, and 1 with no value); Young's modulus 14% low and 20% (32 cases); index 7% high and 11% (18 cases); dielectric constant κ 4% high and 24% (8 cases, and 2 with no value); Tauc gap 22% low and 29% (27 cases). Over amorphous materials of all sorts, they were 1% high and 2% for 50 bond lengths, and 1% high and 13% for 53 coordination numbers. Between like materials the Tauc gap did no better than predicting no change. There were too few cases to judge dielectric constant κ. No formation energy or thermal conductivity was compared. The check didn't have our DFT code's relaxation, spectra and levels, so the errors with those are untested.", "properties": {"density": {"bar": "met", "least_change_taken_as_resolved": "10%"}, "Young's modulus": {"bar": "missed, with an error in a change of 20%, against a bar of 13% and 44% for predicting no change", "least_change_taken_as_resolved": "22%"}, "refractive index": {"bar": "missed, with an error in a change of 11%, against a bar of 3.5% and 22% for predicting no change", "least_change_taken_as_resolved": "13%"}, "mean bond length": {"bar": "missed, with an error in a change of 2.7% among films, against a bar of 2% and 22% for predicting no change", "least_change_taken_as_resolved": "4%"}, "mean coordination number": {"bar": "missed, with an error in a change of 13% (15% among films), against a bar of 10% and 69% for predicting no change", "least_change_taken_as_resolved": "17%"}}, "failed": {"Tauc gap, between like materials": "an error in a change of 29%, against a bar of 9% and 24% for predicting no change"}}, "atoms_in_the_cell": {"Sb": 58, "Se": 5, "Si": 8, "Te": 28}, "density_g_per_cm3": 5.582, "youngs_modulus_gpa": null, "mean_coordination": 2.869, "mean_bond_length_angstrom": 2.804, "formation_energy_ev_per_atom": 0.051, "refractive_index": 4.852, "tauc_gap_ev": 0.498, "bulk_modulus_gpa": null, "shear_modulus_gpa": null, "hse06_gap_between_levels_at_gamma_ev": 0.435, "failures": ["It gave no response to a field. As VASP had left it, its gap in r²SCAN is under 0.25 eV, which is too narrow for a finite field."], "structure_from_the_learned_potential": {"cubic_cell_side_angstrom": 14.717, "positions_angstrom": {"Sb": [[1.003, 7.511, 5.931], [7.129, 4.642, 6.399], [8.74, 12.365, 3.256], [1.233, 3.355, 7.695], [8.969, 4.592, 10.35], [10.387, 3.98, 0.916], [5.619, 6.598, 1.163], [14.682, 1.235, 0.645], [7.865, 14.285, 5.291], [12.062, 14.709, 0.08], [7.271, 13.484, 9.443], [12.146, 6.036, 11.866], [4.043, 7.054, 11.96], [7.905, 11.139, 0.098], [10.767, 12.954, 10.557], [3.544, 11.321, 8.835], [12.774, 10.962, 11.14], [7.088, 7.272, 5.132], [11.183, 7.177, 6.932], [11.229, 13.547, 4.075], [11.81, 8.903, 3.382], [5.76, 0.836, 3.706], [5.007, 13.061, 0.815], [4.222, 13.092, 3.582], [7.501, 2.82, 0.055], [5.835, 3.878, 2.155], [8.915, 11.114, 9.308], [10.004, 6.898, 14.207], [5.821, 13.14, 6.967], [12.702, 7.947, 0.223], [1.503, 13.617, 2.848], [11.661, 6.136, 4.258], [11.716, 13.857, 7.931], [0.136, 0.247, 4.992], [10.803, 1.292, 2.362], [4.405, 4.347, 5.083], [5.431, 8.392, 7.29], [9.331, 9.844, 4.661], [2.935, 10.579, 13.215], [9.122, 5.505, 3.084], [4.447, 1.656, 6.126], [6.393, 5.274, 9.251], [3.209, 14.392, 11.646], [9.777, 4.717, 7.605], [5.042, 10.17, 0.49], [3.335, 2.475, 1.556], [8.665, 2.951, 4.361], [1.995, 4.369, 14.59], [8.197, 0.331, 1.362], [2.389, 13.245, 14.213], [8.2, 1.86, 10.85], [13.867, 3.447, 13.62], [4.526, 7.179, 3.732], [3.929, 9.989, 3.178], [13.823, 2.318, 3.165], [1.77, 3.817, 3.602], [0.307, 11.326, 4.246], [3.036, 7.028, 14.701]], "Se": [[14.155, 4.697, 6.306], [1.22, 1.948, 11.663], [13.723, 12.063, 7.906], [1.452, 10.79, 10.288], [2.303, 5.457, 10.888]], "Si": [[1.937, 2.046, 5.496], [0.314, 13.693, 8.75], [2.622, 3.61, 12.21], [1.135, 13.023, 10.793], [1.402, 9.652, 2.556], [13.302, 6.034, 8.005], [4.871, 3.082, 11.984], [9.932, 8.9, 12.56]], "Te": [[8.934, 13.774, 13.715], [5.547, 2.199, 9.714], [12.877, 12.268, 2.231], [8.919, 8.629, 1.463], [0.925, 7.225, 2.892], [7.537, 7.92, 9.079], [14.401, 7.436, 12.719], [12.836, 4.31, 9.783], [4.97, 12.031, 11.285], [6.477, 10.615, 5.948], [0.147, 7.764, 8.836], [5.446, 1.251, 13.576], [13.305, 9.135, 5.814], [8.939, 0.888, 8.294], [13.684, 1.071, 8.857], [0.552, 10.253, 0.301], [11.488, 10.573, 13.679], [2.559, 13.76, 7.597], [3.269, 5.419, 7.404], [10.452, 11.174, 6.913], [7.652, 9.869, 12.25], [2.426, 10.025, 6.005], [6.171, 5.186, 12.592], [14.087, 13.132, 12.535], [10.999, 2.784, 5.942], [13.014, 5.032, 1.222], [11.349, 2.071, 12.938], [10.96, 8.229, 10.365]]}}, "structure_relaxed_by_dft": {"cubic_cell_side_angstrom": 14.96, "positions_angstrom": {"Sb": [[0.93, 7.749, 6.05], [7.109, 4.774, 6.388], [8.849, 12.506, 3.28], [1.296, 3.539, 7.713], [9.115, 4.645, 10.318], [10.593, 4.065, 0.94], [5.702, 6.643, 1.094], [14.895, 1.256, 0.69], [7.981, 14.359, 5.398], [12.273, 0.108, 0.092], [7.639, 13.506, 9.589], [12.135, 6.143, 11.98], [3.944, 6.999, 12.191], [7.869, 11.466, 14.943], [11.145, 13.124, 10.647], [3.649, 11.556, 9.098], [13.079, 11.104, 11.293], [6.973, 7.433, 5.231], [11.441, 7.379, 7.032], [11.325, 13.837, 4.021], [12.224, 9.197, 3.549], [5.809, 0.759, 3.946], [5.053, 13.175, 1.005], [4.33, 13.278, 3.866], [7.641, 2.777, 14.876], [5.977, 3.944, 2.028], [9.44, 11.281, 9.215], [9.982, 7.178, 14.428], [6.075, 13.191, 7.187], [12.774, 8.017, 0.12], [1.605, 13.849, 3.079], [11.934, 6.37, 4.347], [12.184, 14.174, 8.135], [0.054, 0.336, 5.07], [10.999, 1.447, 2.363], [4.462, 4.244, 5.092], [5.368, 8.56, 7.42], [9.687, 10.028, 4.705], [2.749, 10.74, 13.669], [9.422, 5.709, 3.086], [4.419, 1.687, 6.322], [6.442, 5.235, 9.416], [3.237, 14.524, 11.975], [9.791, 5.023, 7.564], [4.969, 10.303, 0.51], [3.503, 2.469, 1.596], [8.723, 3.218, 4.386], [2.09, 4.283, 14.854], [8.404, 0.404, 1.403], [2.471, 13.447, 14.593], [8.386, 1.891, 10.932], [14.149, 3.417, 13.849], [4.531, 7.17, 3.673], [4.017, 9.977, 3.218], [14.1, 2.378, 3.202], [1.868, 3.837, 3.61], [0.409, 11.521, 4.322], [3.043, 6.959, 14.959]], "Se": [[14.349, 4.784, 6.414], [1.149, 1.876, 12.022], [14.15, 12.43, 8.006], [1.486, 10.981, 10.396], [2.253, 5.377, 11.125]], "Si": [[1.937, 2.084, 5.546], [0.482, 13.986, 9.029], [2.628, 3.517, 12.437], [1.173, 13.171, 11.084], [1.434, 9.758, 2.658], [13.521, 6.14, 8.126], [4.878, 2.928, 12.137], [10.071, 9.131, 12.714]], "Te": [[9.18, 13.952, 14.06], [5.709, 2.039, 9.909], [13.041, 12.593, 2.244], [9.266, 9.196, 1.333], [0.708, 7.392, 3.014], [7.41, 7.908, 9.264], [14.448, 7.443, 12.901], [12.908, 4.446, 9.907], [5.016, 12.306, 11.479], [6.83, 10.669, 6.292], [0.184, 7.789, 9.018], [5.567, 1.182, 13.805], [13.497, 9.429, 6.074], [9.12, 0.756, 8.451], [14.103, 1.135, 9.127], [0.475, 10.348, 0.408], [11.721, 10.762, 13.765], [2.795, 14.078, 7.982], [3.301, 5.57, 7.294], [10.576, 11.912, 6.683], [7.825, 10.2, 12.357], [2.424, 10.201, 6.087], [6.108, 5.138, 12.576], [14.372, 13.176, 12.854], [10.964, 2.941, 6.084], [13.186, 5.162, 1.18], [11.609, 2.154, 13.14], [11.077, 8.386, 10.506]]}}, "structure_as_vasp_had_left_it": {"cubic_cell_side_angstrom": 14.957, "positions_angstrom": {"Sb": [[0.926, 7.74, 6.064], [7.109, 4.749, 6.38], [8.836, 12.519, 3.256], [1.282, 3.55, 7.718], [9.115, 4.644, 10.325], [10.591, 4.067, 0.924], [5.702, 6.666, 1.07], [14.885, 1.244, 0.693], [7.991, 14.362, 5.402], [12.255, 0.099, 0.069], [7.643, 13.505, 9.592], [12.129, 6.147, 11.973], [3.914, 7.006, 12.165], [7.858, 11.456, 14.938], [11.15, 13.121, 10.642], [3.675, 11.545, 9.12], [13.084, 11.085, 11.277], [6.998, 7.423, 5.234], [11.418, 7.388, 7.02], [11.326, 13.833, 4.013], [12.228, 9.196, 3.533], [5.806, 0.782, 3.96], [5.058, 13.197, 1.032], [4.321, 13.292, 3.897], [7.653, 2.794, 14.857], [5.983, 3.962, 2.02], [9.441, 11.267, 9.209], [9.992, 7.157, 14.415], [6.075, 13.178, 7.179], [12.78, 8.027, 0.116], [1.595, 13.86, 3.081], [11.936, 6.363, 4.338], [12.192, 14.159, 8.117], [0.024, 0.332, 5.083], [10.998, 1.445, 2.357], [4.44, 4.256, 5.074], [5.355, 8.546, 7.417], [9.673, 10.02, 4.665], [2.793, 10.737, 13.667], [9.412, 5.712, 3.08], [4.397, 1.7, 6.342], [6.434, 5.216, 9.411], [3.234, 14.539, 11.993], [9.786, 5.012, 7.56], [4.994, 10.315, 0.549], [3.512, 2.458, 1.594], [8.736, 3.201, 4.37], [2.09, 4.278, 14.848], [8.389, 0.406, 1.394], [2.466, 13.441, 14.614], [8.402, 1.877, 10.949], [14.155, 3.424, 13.853], [4.548, 7.17, 3.672], [4.02, 9.992, 3.27], [14.062, 2.372, 3.203], [1.855, 3.835, 3.601], [0.393, 11.524, 4.322], [3.024, 6.97, 14.949]], "Se": [[14.338, 4.802, 6.407], [1.143, 1.864, 12.032], [14.166, 12.41, 8.021], [1.507, 10.972, 10.421], [2.226, 5.363, 11.109]], "Si": [[1.913, 2.085, 5.548], [0.497, 13.975, 9.037], [2.623, 3.512, 12.425], [1.18, 13.165, 11.096], [1.44, 9.756, 2.666], [13.5, 6.147, 8.124], [4.872, 2.927, 12.124], [10.061, 9.124, 12.702]], "Te": [[9.158, 13.963, 14.035], [5.721, 2.019, 9.908], [13.048, 12.571, 2.238], [9.264, 9.179, 1.33], [0.737, 7.379, 3.018], [7.39, 7.901, 9.281], [14.456, 7.439, 12.891], [12.894, 4.439, 9.896], [5.036, 12.328, 11.502], [6.86, 10.646, 6.311], [0.164, 7.796, 9.024], [5.56, 1.194, 13.806], [13.483, 9.439, 6.072], [9.136, 0.756, 8.449], [14.118, 1.132, 9.118], [0.497, 10.336, 0.404], [11.708, 10.76, 13.753], [2.815, 14.071, 7.993], [3.288, 5.597, 7.283], [10.568, 11.913, 6.663], [7.806, 10.178, 12.349], [2.426, 10.199, 6.101], [6.091, 5.148, 12.553], [14.374, 13.158, 12.864], [10.982, 2.934, 6.073], [13.192, 5.169, 1.189], [11.598, 2.162, 13.13], [11.075, 8.397, 10.488]]}}, "notes_on_the_results": {"why_null": "Values of youngs_modulus_gpa, bulk_modulus_gpa and shear_modulus_gpa that aren't known to be sound are left out."}, "run_times": ["melt and quench on a learned NEP in LAMMPS, and an anneal on PET-MAD-S 1.6, 6 runs (99 to 101 atoms): 1,086 to 1,362 s each on 4 vCPUs (AMD EPYC).", "r²SCAN+rVV10 relaxation in our DFT code, 6 runs (99 to 101 atoms): 88 to 292 s each on 8 vCPUs (AMD EPYC, Intel Xeon).", "r²SCAN optical spectrum and HSE06 levels in our DFT code, 6 runs (99 to 101 atoms): 111 to 202 s each on 16 vCPUs (AMD EPYC, Intel Xeon)."]}